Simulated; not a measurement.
{"formula": "Cs2RbGe2Br7", "space_group": "C2/m", "property": "self-trapping of a carrier as a small polaron", "of": {"carrier": "hole"}, "method": {"name": "r²SCAN+rVV10 supercell at one k-point, searched from several distortions in PBEsol, with the carrier's self-interaction avoided by taking its energy from an orbital of the distorted, neutral cell and its forces from a run with a twentieth of it, and corrected for the cell's size", "program": "VASP 6.6.1, with our DFT code for the permittivities, and pydefect 0.10.1 for the correction", "known_error": "In 34 cases in oxides and halides, of which only three were free holes, it agreed with measurement on whether a carrier traps itself."}, "notes": ["A starting distortion around a single atom was calculated for Br and Ge, and for no other element.", "Only a few of the crystal's bonds and sites were distorted, so a trap elsewhere isn't ruled out.", "The remaining notes are on the crystal's structure and ground state.", "The gap of a halide in r²SCAN+rVV10 is typically 25 to 35% too narrow, by our tests."], "structure": {"cell": {"a": 7.816, "b": 7.761, "c": 14.751, "beta": 104.49}, "sites": [["Cs", "4i", 0.179, 0, 0.3608], ["Rb", "2a", 0, 0, 0], ["Ge", "4i", 0.388, 0, 0.8049], ["Br", "2b", 0, 0.5, 0], ["Br", "4i", 0.3012, 0, 0.611], ["Br", "8j", 0.1673, 0.2425, 0.8144]], "relaxed_in": "r²SCAN+rVV10", "starting_structure": "a calculated one from the Alexandria database"}, "values": {"trapping_energy_eV": 0.0}, "ground_state": {"method": "r²SCAN+rVV10", "program": "our DFT code", "energy_above_hull_meV_per_atom": 22, "magnetic_order": "none"}, "notes_on_the_results": {"notes": ["The supercell has 48 atoms, and its images lie 11.0 Å apart. In that cell, at one mean-value k-point, away from Γ, VASP relaxed seven starting distortions with PBEsol, and then with r²SCAN+rVV10 the lowest that stayed localised and the likeliest that didn't. In r²SCAN+rVV10, at that k-point, the undistorted cell's highest filled orbital is 56% on Br and 43% on Ge, counting only what lies within spheres about the atoms.", "No self-trapped hole was found. Held on and around one Ge (one with 6 Br neighbours), it costs 0.32 eV more than a free hole at the valence-band top, and is on the verge of spreading out. So the trapping energy is given as 0. A large polaron, wider than the cell, isn't ruled out."]}, "run_times": {"this_property": ["Our DFT code, r²SCAN single point, 2 runs (12 atoms): 13 s (24 k-points) and 27 s (96 k-points) on 4 vCPUs (Intel Xeon).", "Our DFT code, r²SCAN single point with band energies (12 atoms, 24 k-points, bands at 78 k-points): 15 s on 16 vCPUs (Intel Xeon).", "Our DFT code, r²SCAN single point with band energies, 2 runs (12 atoms, 24 k-points): 23 s (bands at 22 k-points) and 24 s (bands at 30 k-points) on 4 vCPUs (Intel Xeon).", "Our DFT code, r²SCAN DFPT Γ-point phonons, permittivity and Born charges with their ground state (12 atoms, 72 k-points, 432-point k-mesh for the density and further k-points of its own for the field's response): 6.2 min on 16 vCPUs (Intel Xeon).", "Our DFT code, r²SCAN DFPT Γ-point phonons with their ground state (12 atoms, 243 k-points): 2.9 min on 16 vCPUs (Intel Xeon).", "pydefect, finite-size charge corrections, 6 runs: 2 to 5 s each on 4 vCPUs (AMD EPYC), summing to 20 s."]}}